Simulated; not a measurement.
{"material": "amorphous SiO₂/largely crystalline HfO₂ with an oxide layer of 75% Ca and 25% Mg", "family": "dipole layers between amorphous silica and largely crystalline hafnia", "design": {"dopant": "Ca", "codopant": "Mg", "share": 25}, "added_cations_1e14_per_cm2": {"Ca": 5.44, "Mg": 1.81}, "method": "Learned potentials made this structure. NEP89 quenched the two films, and PET-MAD relaxed them, and then, with every mass set to 25 u, melted the middle of the stack at 5000 K, held it at 3200 K for 4.5 ps, cooled it to 1400 K in 9 ps and then to 100 K, and relaxed it. r²SCAN at 500 eV (PAW, Γ point, dipole correction) then relaxed it for up to 12 steps, towards 0.12 eV/Å. Atoms tagged 0 stayed where the potentials put them, and those tagged 2 moved as one body. The undoped stacks' and crystalline oxides' values were calculated beforehand in the DFT code, with the same PAW files. A threshold shift is the vacuum step of a blank, which is the same stack with a layer of HfO₂, less this stack's.", "check_against_measurements": "This method missed its check: for six elements, differences between mean shifts were 0.32 V off, where 0.25 was allowed and predicting no change gives 0.44. That supports a large change's direction, and not its size. The other quantities are unchecked. No measured shift was compared for Ca.", "limits": "There is no silicon channel, gate metal or fixed charge, and the layer was put at the interface by hand. The potentials have no explicit long-range electrostatics. PET-MAD's energies favour large dipoles more than r²SCAN's do, so it probably exaggerates differences between layers. The slab's free faces can set its gap. The melt's height is fixed by an assumed volume for each oxide, which the added thickness mostly repeats.", "note": "This is one small glass. Its step scatters from glass to glass by 0.6 to 1.2 V, depending on the layer, so only the mean of many is a prediction. A state's shares are as the DFT code divides it among the atoms, and another division would give other shares.", "zero_of_the_shifts": "The blank only adds HfO₂ to HfO₂, which should shift nothing, yet its vacuum step lies 0.26 ± 0.05 V from that of the stack with no layer, for an unknown cause. So the zero of these shifts is unsure by about that much, and those from the blank were mostly more negative than the measured ones.", "threshold_shift_of_all_cells_V": {"mean": -0.756, "standard_error": 0.079, "cells": 127, "mean_from_the_stack_with_no_layer": -0.495}, "r2SCAN": {"vacuum_step_hafnia_less_silica_eV": -2.071, "slab_gap_eV": 3.482, "highest_filled_state_shares": {"O": 0.95, "Si": 0.04, "Hf": 0.0, "Ca": 0.01, "Mg": 0.0}, "lowest_empty_state_shares": {"O": 0.39, "Si": 0.0, "Hf": 0.61, "Ca": 0.0, "Mg": 0.0}, "threshold_shift_V": 0.165, "largest_force_left_eV_per_angstrom": 0.094, "dopants": {"Ca": {"effective_coordination_number": 4.64, "oxygen_bond_angstrom": 2.329, "share_of_its_oxygens_on_Si": 0.81, "share_of_its_oxygens_on_Hf": 0.38}, "Mg": {"effective_coordination_number": 3.86, "oxygen_bond_angstrom": 2.031, "share_of_its_oxygens_on_Si": 0.38, "share_of_its_oxygens_on_Hf": 0.62}}, "Si_O_Si_bridges": 38, "oxygens_on_one_Si": 21, "O_O_bonds": 0}, "structure_from_the_learned_potentials": {"cell_angstrom": [10.5, 10.5, 29.0], "elements": "O O O O O Si O Si O O O O Si O Si O Si O Si O O O O Si O Si Si Si O Si O O O Si O Si Si O Si Si O O Si O O Si O Si O O O O O O O Si Si O O O O Si O O O O O O Si O O Si O Hf O O O O Hf Hf O O Hf O O Hf O O Hf O Hf O O O O O Hf O Hf O O O O O O O Hf O O O Hf Hf Hf O O Hf O Hf Hf O O O Hf Hf Hf O O O O O O Hf Hf Hf O O Hf O O O O O O Hf Ca Ca O O Ca O Mg O O Ca Ca O Mg O O Ca", "tags": "0001011101010110011000000001011011100000001011011100110001011111101111011222212112112211212122221211222212212112211212122211112221121112111112121111111111111111", "positions_angstrom": [[1.98, 3.914, 8.181], [7.871, 2.614, 8.298], [5.545, 5.747, 6.802], [5.003, 8.018, 10.526], [4.013, 0.08, 6.222], [2.276, 1.518, 14.894], [2.29, 7.26, 10.842], [2.378, 5.498, 11.108], [9.98, 6.447, 5.421], [7.259, 5.254, 14.18], [4.756, 4.007, 8.57], [5.221, 3.133, 11.023], [0.583, 4.335, 8.91], [7.111, 9.526, 10.216], [3.566, 8.229, 11.271], [0.914, 9.46, 9.16], [7.845, 2.907, 6.683], [0.273, 4.976, 14.669], [2.04, 0.029, 9.793], [8.814, 4.104, 6.162], [8.344, 1.584, 5.848], [6.611, 7.559, 8.48], [1.002, 4.284, 5.767], [5.262, 9.753, 6.838], [1.362, 9.98, 6.646], [8.335, 0.04, 6.37], [10.143, 5.045, 6.261], [8.024, 10.107, 13.992], [5.351, 8.254, 6.215], [7.244, 4.324, 15.498], [5.44, 1.296, 13.414], [2.798, 0.661, 8.474], [9.917, 6.86, 12.987], [8.356, 10.256, 10.977], [6.117, 3.162, 15.176], [9.176, 7.733, 6.059], [5.084, 4.227, 7.001], [10.095, 8.07, 7.356], [2.203, 3.553, 6.592], [0.196, 9.522, 7.711], [6.27, 3.27, 6.433], [4.989, 9.603, 8.425], [6.051, 1.56, 14.871], [9.394, 0.018, 7.625], [8.778, 1.076, 10.177], [4.274, 4.084, 10.154], [2.123, 1.965, 6.287], [3.444, 3.69, 16.328], [9.617, 9.325, 11.258], [2.745, 3.745, 10.821], [6.756, 10.362, 6.71], [8.835, 9.25, 5.441], [3.137, 9.709, 10.666], [5.195, 0.768, 16.005], [10.26, 2.956, 9.083], [2.582, 0.539, 6.875], [6.294, 7.138, 6.932], [1.49, 1.061, 10.863], [7.734, 7.048, 6.251], [1.904, 3.968, 16.666], [8.327, 3.59, 10.836], [0.706, 6.225, 13.753], [8.546, 4.823, 19.364], [4.022, 5.63, 10.631], [1.826, 5.627, 12.688], [10.331, 5.324, 7.863], [2.318, 0.763, 16.308], [0.921, 5.314, 10.178], [8.761, 2.618, 9.669], [7.535, 0.839, 14.958], [3.7, 4.014, 6.184], [5.931, 8.704, 9.442], [3.893, 2.787, 17.663], [1.769, 7.285, 22.052], [5.267, 0.602, 23.579], [0.019, 0.915, 21.753], [5.266, 3.409, 23.517], [3.378, 2.787, 14.967], [8.77, 2.035, 22.047], [7.175, 8.723, 19.499], [3.674, 10.486, 18.516], [1.767, 0.602, 23.574], [5.267, 1.13, 17.982], [10.19, 4.822, 17.568], [5.27, 8.662, 23.525], [5.27, 7.286, 22.056], [7.004, 5.14, 16.926], [0.26, 9.887, 17.466], [3.52, 9.95, 23.151], [6.966, 7.402, 17.969], [0.02, 9.952, 23.149], [7.026, 2.283, 17.953], [3.518, 0.916, 21.759], [8.769, 5.849, 23.577], [5.264, 5.848, 23.579], [7.023, 8.694, 21.574], [0.022, 3.512, 15.898], [0.018, 6.168, 21.757], [1.63, 0.798, 18.165], [5.204, 2.266, 19.913], [1.767, 5.848, 23.572], [3.518, 6.169, 21.757], [1.765, 3.409, 23.512], [7.018, 6.17, 21.764], [4.202, 5.112, 16.504], [3.512, 3.438, 21.562], [0.016, 4.698, 23.141], [5.208, 4.845, 19.254], [0.018, 8.689, 21.571], [1.772, 7.5, 19.915], [10.433, 3.668, 19.307], [3.515, 4.699, 23.143], [5.267, 2.034, 22.05], [8.761, 2.364, 19.954], [8.855, 7.246, 15.917], [7.02, 9.952, 23.155], [3.658, 7.459, 17.839], [1.767, 2.034, 22.043], [5.278, 6.267, 17.862], [1.772, 8.66, 23.521], [8.767, 3.41, 23.516], [0.014, 3.44, 21.558], [10.354, 8.515, 15.907], [3.417, 3.621, 19.533], [0.018, 8.759, 19.387], [8.828, 7.409, 19.824], [7.017, 3.443, 21.564], [7.019, 0.92, 21.765], [8.77, 8.661, 23.529], [1.172, 7.374, 14.928], [8.876, 9.939, 19.432], [7.017, 4.699, 23.148], [6.998, 3.544, 19.46], [3.369, 8.682, 19.457], [5.25, 7.759, 19.902], [8.773, 0.603, 23.576], [8.749, 6.288, 17.862], [1.86, 2.214, 19.787], [2.613, 0.565, 13.651], [1.601, 9.97, 19.672], [1.79, 4.72, 19.366], [3.527, 8.692, 21.569], [10.477, 7.448, 17.797], [8.77, 7.288, 22.057], [3.585, 1.762, 11.921], [6.882, 3.424, 12.408], [9.573, 9.759, 14.48], [8.592, 3.467, 15.663], [0.363, 0.42, 12.668], [8.07, 0.349, 12.511], [8.611, 1.094, 18.422], [6.492, 10.212, 18.48], [0.749, 2.062, 14.653], [4.635, 9.626, 14.146], [1.78, 6.093, 17.495], [7.113, 8.786, 13.994], [8.13, 7.016, 14.052], [3.784, 8.262, 12.829], [10.46, 2.157, 17.878], [10.476, 7.41, 10.749]]}, "structure_after_r2SCAN": {"cell_angstrom": [10.5, 10.5, 29.0], "elements": "O O O O O Si O Si O O O O Si O Si O Si O Si O O O O Si O Si Si Si O Si O O O Si O Si Si O Si Si O O Si O O Si O Si O O O O O O O Si Si O O O O Si O O O O O O Si O O Si O Hf O O O O Hf Hf O O Hf O O Hf O O Hf O Hf O O O O O Hf O Hf O O O O O O O Hf O O O Hf Hf Hf O O Hf O Hf Hf O O O Hf Hf Hf O O O O O O Hf Hf Hf O O Hf O O O O O O Hf Ca Ca O O Ca O Mg O O Ca Ca O Mg O O Ca", "tags": "0001011101010110011000000001011011100000001011011100110001011111101111011222212112112211212122221211222212212112211212122211112221121112111112121111111111111111", "positions_angstrom": [[1.98, 3.914, 8.181], [7.871, 2.614, 8.298], [5.545, 5.747, 6.802], [5.003, 7.969, 10.506], [4.013, 0.08, 6.222], [2.189, 1.183, 14.634], [2.284, 7.117, 10.634], [2.402, 5.392, 11.046], [9.98, 6.447, 5.421], [7.117, 4.975, 13.973], [4.756, 4.007, 8.57], [5.208, 2.986, 10.974], [0.583, 4.335, 8.91], [7.036, 9.579, 10.175], [3.511, 8.086, 11.162], [0.914, 9.46, 9.16], [7.845, 2.907, 6.683], [0.029, 4.632, 14.259], [2.058, -0.005, 9.772], [8.814, 4.104, 6.162], [8.344, 1.584, 5.848], [6.611, 7.559, 8.48], [1.002, 4.284, 5.767], [5.262, 9.753, 6.838], [1.362, 9.98, 6.646], [8.335, 0.04, 6.37], [10.143, 5.045, 6.261], [7.97, 9.852, 13.826], [5.351, 8.254, 6.215], [7.11, 3.991, 15.245], [5.44, 0.957, 13.17], [2.798, 0.661, 8.474], [9.911, 6.721, 12.787], [8.334, 10.219, 10.887], [5.979, 2.839, 14.917], [9.176, 7.733, 6.059], [5.084, 4.227, 7.001], [10.095, 8.07, 7.356], [2.203, 3.553, 6.592], [0.196, 9.522, 7.711], [6.27, 3.27, 6.433], [4.989, 9.603, 8.425], [5.959, 1.229, 14.656], [9.394, 0.018, 7.625], [8.799, 1.073, 10.173], [4.312, 4.017, 10.149], [2.123, 1.965, 6.287], [3.309, 3.396, 15.98], [9.548, 9.216, 11.098], [2.756, 3.68, 10.719], [6.756, 10.362, 6.71], [8.835, 9.25, 5.441], [3.101, 9.599, 10.629], [5.002, 0.45, 15.713], [10.26, 2.956, 9.083], [2.582, 0.539, 6.875], [6.294, 7.138, 6.932], [1.508, 1.031, 10.831], [7.734, 7.048, 6.251], [1.765, 3.725, 16.236], [8.322, 3.599, 10.796], [0.623, 5.952, 13.551], [8.389, 4.432, 19.05], [4.088, 5.537, 10.722], [1.875, 5.487, 12.616], [10.331, 5.324, 7.863], [2.188, 0.482, 16.063], [0.881, 5.223, 10.217], [8.771, 2.615, 9.65], [7.41, 0.47, 14.892], [3.7, 4.014, 6.184], [5.908, 8.693, 9.424], [3.692, 2.48, 17.327], [1.57, 6.878, 21.689], [5.068, 0.195, 23.216], [-0.18, 0.508, 21.39], [5.067, 3.002, 23.154], [3.274, 2.467, 14.633], [8.571, 1.628, 21.684], [6.974, 8.349, 19.143], [3.447, 10.129, 18.221], [1.568, 0.195, 23.211], [5.031, 0.778, 17.684], [10.023, 4.465, 17.219], [5.071, 8.255, 23.162], [5.071, 6.879, 21.693], [6.88, 4.727, 16.711], [0.12, 9.516, 17.162], [3.321, 9.544, 22.788], [6.795, 7.054, 17.606], [-0.178, 9.546, 22.786], [6.817, 1.892, 17.61], [3.319, 0.509, 21.396], [8.57, 5.442, 23.214], [5.065, 5.441, 23.216], [6.824, 8.287, 21.211], [-0.121, 3.198, 15.536], [-0.18, 5.761, 21.394], [1.438, 0.435, 17.878], [5.007, 1.891, 19.561], [1.568, 5.442, 23.209], [3.319, 5.762, 21.394], [1.566, 3.002, 23.149], [6.819, 5.763, 21.401], [4.116, 4.782, 16.174], [3.313, 3.032, 21.199], [-0.183, 4.291, 22.778], [5.02, 4.475, 18.935], [-0.181, 8.282, 21.208], [1.592, 7.112, 19.551], [10.242, 3.293, 18.955], [3.316, 4.292, 22.78], [5.068, 1.627, 21.687], [8.568, 1.96, 19.582], [8.696, 6.905, 15.629], [6.821, 9.545, 22.792], [3.494, 7.125, 17.486], [1.568, 1.627, 21.68], [5.11, 5.931, 17.568], [1.573, 8.253, 23.158], [8.568, 3.003, 23.152], [-0.185, 3.033, 21.195], [10.212, 8.145, 15.645], [3.23, 3.287, 19.189], [-0.176, 8.399, 19.059], [8.633, 7.027, 19.492], [6.818, 3.036, 21.201], [6.82, 0.513, 21.402], [8.571, 8.254, 23.166], [1.082, 6.948, 14.842], [8.656, 9.551, 18.986], [6.818, 4.292, 22.785], [6.816, 3.175, 19.091], [3.173, 8.311, 19.112], [5.054, 7.32, 19.544], [8.574, 0.196, 23.213], [8.586, 5.924, 17.554], [1.67, 1.849, 19.46], [2.564, 0.212, 13.433], [1.399, 9.599, 19.394], [1.6, 4.346, 19.001], [3.328, 8.285, 21.206], [10.305, 7.078, 17.504], [8.571, 6.881, 21.694], [3.545, 1.697, 11.885], [6.902, 3.149, 12.311], [9.503, 9.48, 14.301], [8.444, 3.097, 15.32], [0.307, 0.222, 12.505], [8.091, 0.252, 12.447], [8.436, 0.74, 17.994], [6.177, 9.814, 18.202], [0.672, 1.74, 14.344], [4.613, 9.325, 13.908], [1.622, 5.787, 17.146], [7.065, 8.534, 13.694], [8.033, 6.716, 13.744], [3.609, 7.97, 12.722], [10.304, 1.815, 17.519], [10.474, 7.341, 10.546]]}, "run_times": ["melt and quench of 2 cells with the learned potential PET-MAD, 64 runs (160 atoms): 1,933 to 5,438 s each on 4 vCPUs (AMD EPYC, Intel Xeon).", "r²SCAN relaxation, 127 runs (160 atoms): 93 to 488 s each on 16 vCPUs (AMD EPYC, Intel Xeon).", "HSE06 single point, 4 runs (160 atoms): 426 to 916 s each on 16 vCPUs (AMD EPYC, Intel Xeon)."]}